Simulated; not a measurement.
{"material": "amorphous SiO₂/largely crystalline HfO₂ with an oxide layer of 75% V and 25% W", "family": "dipole layers between amorphous silica and largely crystalline hafnia", "design": {"dopant": "W", "codopant": "V", "share": 75}, "added_cations_1e14_per_cm2": {"V": 5.44, "W": 1.81}, "method": "Learned potentials made this structure. NEP89 quenched the two films, and PET-MAD relaxed them, and then, with every mass set to 25 u, melted the middle of the stack at 5000 K, held it at 3200 K for 4.5 ps, cooled it to 1400 K in 9 ps and then to 100 K, and relaxed it. r²SCAN at 500 eV (PAW, Γ point, dipole correction) then relaxed it for up to 12 steps, towards 0.12 eV/Å. Atoms tagged 0 stayed where the potentials put them, and those tagged 2 moved as one body. The undoped stacks' and crystalline oxides' values were calculated beforehand in the DFT code, with the same PAW files. A threshold shift is the vacuum step of a blank, which is the same stack with a layer of HfO₂, less this stack's.", "check_against_measurements": "This method missed its check: for six elements, differences between mean shifts were 0.32 V off, where 0.25 was allowed and predicting no change gives 0.44. That supports a large change's direction, and not its size. The other quantities are unchecked. No measured shift was compared for V. No measured shift was compared for W.", "limits": "There is no silicon channel, gate metal or fixed charge, and the layer was put at the interface by hand. The potentials have no explicit long-range electrostatics. PET-MAD's energies favour large dipoles more than r²SCAN's do, so it probably exaggerates differences between layers. The slab's free faces can set its gap. The melt's height is fixed by an assumed volume for each oxide, which the added thickness mostly repeats.", "note": "This is one small glass. Its step scatters from glass to glass by 0.6 to 1.2 V, depending on the layer, so only the mean of many is a prediction. A state's shares are as the DFT code divides it among the atoms, and another division would give other shares.", "zero_of_the_shifts": "The blank only adds HfO₂ to HfO₂, which should shift nothing, yet its vacuum step lies 0.26 ± 0.05 V from that of the stack with no layer, for an unknown cause. So the zero of these shifts is unsure by about that much, and those from the blank were mostly more negative than the measured ones. This layer's mean shift is negative from the blank and positive from the stack with no layer, so the calculation doesn't show which way it moves a threshold.", "threshold_shift_of_all_cells_V": {"mean": -0.19, "standard_error": 0.072, "cells": 119, "mean_from_the_stack_with_no_layer": 0.081}, "r2SCAN": {"vacuum_step_hafnia_less_silica_eV": -1.797, "slab_gap_eV": 2.236, "highest_filled_state_shares": {"Si": 0.0, "O": 0.93, "Hf": 0.02, "V": 0.04, "W": 0.02}, "lowest_empty_state_shares": {"Si": 0.0, "O": 0.26, "Hf": 0.03, "V": 0.7, "W": 0.01}, "threshold_shift_V": -0.036, "largest_force_left_eV_per_angstrom": 0.116, "dopants": {"V": {"effective_coordination_number": 4.0, "oxygen_bond_angstrom": 1.75, "share_of_its_oxygens_on_Si": 0.15, "share_of_its_oxygens_on_Hf": 0.7}, "W": {"effective_coordination_number": 4.75, "oxygen_bond_angstrom": 1.844, "share_of_its_oxygens_on_Si": 0.2, "share_of_its_oxygens_on_Hf": 0.4}}, "Si_O_Si_bridges": 44, "oxygens_on_one_Si": 8, "O_O_bonds": 0}, "structure_from_the_learned_potentials": {"cell_angstrom": [10.5, 10.5, 30.0], "elements": "Si O O O O Si O Si O O O O O O O O Si O O O O Si Si O Si Si Si Si O O O O O O O O O Si O O O Si Si O O O Si O Si Si Si Si O O Si O O O O O O O Si Si O O Si Si O Si O O Hf O O O Hf O O Hf O Hf Hf Hf O O O Hf Hf Hf O O O O O O O O O O O Hf O Hf Hf O O O Hf Hf O Hf O Hf O O O O O Hf Hf O O O O O Hf O O O O Hf Hf O Hf O O O O O O O Hf Hf O O O O O V O O V O V O O O O O O W W V O O O O V V O O O", "tags": "11111001100110100000000001110111011111111100100110011011011010110000000121211111112121121212121212212222112111111121222221222111221221112222122211111111111111111111111111111", "positions_angstrom": [[1.739, 8.38, 12.435], [6.201, 4.297, 11.432], [8.243, 8.473, 12.224], [7.254, 1.337, 18.403], [4.177, 0.142, 10.253], [8.188, 0.898, 6.688], [1.486, 5.811, 5.04], [2.792, 0.291, 11.033], [2.356, 4.393, 11.777], [5.612, 6.841, 7.036], [10.018, 4.666, 8.299], [8.433, 2.973, 11.0], [6.872, 7.152, 13.863], [2.063, 1.444, 7.66], [9.057, 9.065, 9.905], [3.98, 1.221, 5.711], [5.26, 0.381, 6.282], [0.76, 6.857, 7.355], [5.217, 0.581, 7.882], [10.128, 4.132, 5.792], [8.543, 2.496, 7.015], [6.962, 6.324, 7.835], [1.515, 7.2, 5.949], [6.756, 0.891, 5.876], [4.861, 9.972, 8.99], [2.596, 5.712, 10.879], [9.661, 1.891, 10.778], [1.632, 3.967, 14.932], [9.312, 0.175, 5.714], [2.69, 9.659, 12.176], [8.329, 5.601, 12.11], [4.134, 5.68, 10.383], [3.102, 7.544, 6.162], [9.294, 0.503, 11.584], [5.536, 2.414, 15.314], [2.317, 7.072, 11.691], [6.296, 9.421, 9.582], [1.767, 2.943, 12.164], [1.652, 0.03, 9.901], [10.199, 1.521, 9.245], [6.451, 5.519, 9.135], [4.15, 3.061, 15.952], [1.259, 4.335, 5.753], [4.125, 8.691, 8.297], [1.588, 5.704, 9.616], [7.865, 5.227, 6.969], [2.407, 1.551, 6.029], [0.277, 8.787, 11.894], [7.523, 7.03, 12.373], [0.943, 5.465, 8.176], [9.067, 4.085, 7.048], [7.762, 9.156, 8.957], [7.687, 3.485, 13.551], [0.387, 9.993, 7.579], [9.352, 9.366, 11.448], [0.448, 0.852, 17.102], [1.448, 0.438, 5.333], [1.483, 9.464, 18.354], [6.26, 6.944, 11.344], [7.754, 7.709, 8.267], [0.377, 2.7, 11.426], [8.077, 10.421, 8.034], [7.712, 4.057, 12.017], [5.728, 5.61, 10.58], [0.643, 8.482, 5.396], [5.111, 9.277, 5.957], [0.287, 9.986, 5.955], [4.492, 8.036, 6.84], [2.027, 2.975, 5.296], [0.948, 0.635, 8.58], [1.867, 4.512, 7.256], [1.453, 2.886, 13.744], [8.48, 9.691, 23.422], [0.655, 3.632, 16.183], [4.6, 9.684, 24.908], [6.884, 4.478, 19.32], [0.148, 0.439, 20.922], [7.637, 3.452, 16.81], [9.51, 0.722, 19.369], [0.537, 4.722, 17.918], [9.393, 5.722, 19.03], [5.255, 8.144, 20.905], [0.646, 0.929, 24.519], [9.047, 1.795, 17.434], [7.365, 0.942, 23.139], [5.901, 6.241, 21.239], [5.425, 6.575, 18.302], [5.897, 0.937, 24.533], [7.486, 6.327, 18.618], [3.238, 6.175, 23.428], [6.112, 10.103, 20.59], [1.791, 9.677, 24.946], [3.596, 9.795, 16.843], [4.6, 6.178, 24.91], [3.299, 7.117, 20.855], [1.792, 6.174, 24.947], [0.988, 9.023, 20.87], [7.045, 6.19, 24.96], [1.795, 2.676, 24.946], [8.853, 6.06, 21.374], [4.65, 4.434, 22.945], [0.648, 7.928, 24.523], [4.646, 0.932, 22.947], [0.647, 4.427, 24.522], [2.445, 0.838, 17.862], [7.329, 7.903, 19.852], [4.603, 2.686, 24.902], [1.057, 6.996, 19.567], [5.92, 2.732, 18.603], [9.804, 7.75, 20.603], [4.059, 4.675, 19.713], [4.38, 0.792, 20.682], [4.755, 3.902, 17.285], [9.601, 4.235, 20.601], [9.893, 0.941, 22.935], [1.15, 4.567, 20.115], [9.897, 7.936, 22.94], [4.65, 7.927, 22.95], [9.85, 9.691, 24.893], [5.896, 4.437, 24.535], [8.483, 6.19, 23.428], [6.132, 4.989, 15.209], [7.368, 7.939, 23.142], [7.046, 2.688, 24.954], [7.042, 9.688, 24.952], [8.916, 9.591, 21.208], [6.249, 4.335, 21.275], [2.03, 0.903, 20.014], [2.119, 0.927, 23.131], [9.851, 6.185, 24.901], [8.135, 3.136, 21.34], [8.481, 2.691, 23.424], [3.236, 9.678, 23.429], [3.589, 9.616, 21.453], [7.78, 9.896, 19.215], [3.265, 4.11, 15.111], [9.894, 4.439, 22.939], [2.123, 7.926, 23.138], [7.368, 4.444, 23.144], [2.119, 4.426, 23.133], [3.237, 2.639, 21.304], [9.853, 2.687, 24.895], [5.899, 7.934, 24.537], [3.236, 2.679, 23.424], [6.197, 9.196, 17.811], [4.946, 7.469, 15.879], [0.229, 8.718, 16.067], [9.465, 7.027, 14.19], [8.23, 1.598, 15.361], [1.887, 2.954, 20.227], [9.712, 3.293, 18.652], [4.136, 8.968, 19.316], [6.411, 6.559, 15.407], [8.734, 10.212, 17.225], [3.982, 5.413, 18.261], [4.363, 1.363, 18.719], [7.604, 6.708, 16.657], [2.764, 1.758, 11.696], [3.18, 1.863, 16.317], [9.49, 8.564, 18.763], [3.142, 7.295, 18.08], [0.422, 7.029, 15.046], [4.582, 8.468, 17.451], [7.238, 2.908, 15.201], [1.927, 2.827, 18.52], [1.662, 8.054, 14.018], [1.215, 5.461, 14.402], [0.376, 2.508, 21.091], [10.416, 9.593, 17.463], [2.314, 8.086, 19.838], [0.097, 6.236, 16.655], [2.48, 5.115, 17.577], [5.658, 2.516, 20.591]]}, "structure_after_r2SCAN": {"cell_angstrom": [10.5, 10.5, 30.0], "elements": "Si O O O O Si O Si O O O O O O O O Si O O O O Si Si O Si Si Si Si O O O O O O O O O Si O O O Si Si O O O Si O Si Si Si Si O O Si O O O O O O O Si Si O O Si Si O Si O O Hf O O O Hf O O Hf O Hf Hf Hf O O O Hf Hf Hf O O O O O O O O O O O Hf O Hf Hf O O O Hf Hf O Hf O Hf O O O O O Hf Hf O O O O O Hf O O O O Hf Hf O Hf O O O O O O O Hf Hf O O O O O V O O V O V O O O O O O W W V O O O O V V O O O", "tags": "11111001100110100000000001110111011111111100100110011011011010110000000121211111112121121212121212212222112111111121222221222111221221112222122211111111111111111111111111111", "positions_angstrom": [[1.797, 8.294, 12.398], [6.268, 4.226, 11.445], [8.342, 8.371, 12.23], [7.526, 1.226, 18.484], [4.19, 0.159, 10.246], [8.188, 0.898, 6.688], [1.486, 5.811, 5.04], [2.809, 0.253, 11.036], [2.402, 4.313, 11.763], [5.612, 6.841, 7.036], [10.018, 4.666, 8.299], [8.472, 2.885, 11.004], [7.042, 7.03, 13.898], [2.063, 1.444, 7.66], [9.054, 9.053, 9.9], [3.98, 1.221, 5.711], [5.26, 0.381, 6.282], [0.76, 6.857, 7.355], [5.217, 0.581, 7.882], [10.128, 4.132, 5.792], [8.543, 2.496, 7.015], [6.962, 6.324, 7.835], [1.515, 7.2, 5.949], [6.756, 0.891, 5.876], [4.861, 9.972, 8.99], [2.649, 5.628, 10.866], [9.71, 1.823, 10.804], [1.831, 3.866, 15.002], [9.312, 0.175, 5.714], [2.739, 9.573, 12.125], [8.411, 5.514, 12.087], [4.193, 5.593, 10.39], [3.102, 7.544, 6.162], [9.39, 0.423, 11.612], [5.773, 2.234, 15.338], [2.387, 6.976, 11.698], [6.294, 9.415, 9.585], [1.805, 2.884, 12.2], [1.663, 0.038, 9.904], [10.208, 1.507, 9.255], [6.492, 5.508, 9.144], [4.384, 2.87, 15.979], [1.259, 4.335, 5.753], [4.125, 8.691, 8.297], [1.638, 5.655, 9.606], [7.865, 5.227, 6.969], [2.407, 1.551, 6.029], [0.344, 8.669, 11.818], [7.612, 6.937, 12.373], [0.943, 5.465, 8.176], [9.067, 4.085, 7.048], [7.759, 9.155, 8.954], [7.818, 3.384, 13.551], [0.387, 9.993, 7.579], [9.418, 9.29, 11.435], [0.691, 0.719, 17.184], [1.448, 0.438, 5.333], [1.719, 9.277, 18.36], [6.312, 6.863, 11.392], [7.754, 7.709, 8.267], [0.414, 2.636, 11.47], [8.077, 10.421, 8.034], [7.782, 3.977, 12.02], [5.786, 5.54, 10.597], [0.643, 8.482, 5.396], [5.111, 9.277, 5.957], [0.287, 9.986, 5.955], [4.492, 8.036, 6.84], [2.027, 2.975, 5.296], [0.948, 0.635, 8.58], [1.867, 4.512, 7.256], [1.521, 2.852, 13.786], [8.81, 9.452, 23.507], [0.862, 3.543, 16.265], [4.93, 9.445, 24.993], [7.127, 4.266, 19.387], [0.417, 0.216, 20.965], [7.879, 3.339, 16.803], [9.776, 0.542, 19.434], [0.749, 4.68, 17.981], [9.609, 5.61, 19.132], [5.489, 7.914, 20.943], [0.976, 0.691, 24.604], [9.291, 1.679, 17.46], [7.695, 0.703, 23.224], [6.134, 6.01, 21.279], [5.635, 6.418, 18.44], [6.227, 0.698, 24.617], [7.676, 6.112, 18.668], [3.567, 5.936, 23.513], [6.369, 9.879, 20.611], [2.121, 9.438, 25.031], [3.868, 9.626, 16.876], [4.93, 5.94, 24.995], [3.504, 6.935, 20.866], [2.122, 5.936, 25.032], [1.256, 8.757, 20.872], [7.375, 5.952, 25.045], [2.125, 2.437, 25.031], [9.126, 5.818, 21.465], [4.98, 4.196, 23.03], [0.978, 7.689, 24.608], [4.976, 0.693, 23.032], [0.977, 4.188, 24.607], [2.704, 0.64, 17.922], [7.653, 7.688, 19.918], [4.933, 2.448, 24.986], [1.287, 6.756, 19.471], [6.13, 2.549, 18.671], [10.013, 7.505, 20.59], [4.195, 4.483, 19.691], [4.652, 0.582, 20.759], [5.002, 3.709, 17.31], [9.873, 4.011, 20.657], [10.223, 0.703, 23.02], [1.397, 4.38, 20.203], [10.227, 7.697, 23.024], [4.98, 7.688, 23.035], [10.18, 9.452, 24.978], [6.226, 4.198, 24.619], [8.813, 5.952, 23.513], [6.308, 4.822, 15.215], [7.698, 7.7, 23.227], [7.376, 2.449, 25.039], [7.372, 9.449, 25.036], [9.215, 9.364, 21.277], [6.573, 4.114, 21.371], [2.308, 0.68, 20.091], [2.449, 0.688, 23.216], [10.181, 5.946, 24.986], [8.427, 2.901, 21.415], [8.811, 2.452, 23.508], [3.566, 9.439, 23.514], [3.924, 9.396, 21.548], [8.034, 9.727, 19.259], [3.474, 3.892, 15.134], [10.224, 4.2, 23.024], [2.453, 7.687, 23.223], [7.697, 4.205, 23.229], [2.449, 4.188, 23.218], [3.491, 2.424, 21.381], [10.183, 2.448, 24.98], [6.228, 7.696, 24.622], [3.565, 2.44, 23.509], [6.461, 9.011, 17.888], [5.18, 7.259, 15.967], [0.368, 8.627, 16.072], [9.642, 6.804, 14.236], [8.501, 1.488, 15.375], [2.155, 2.766, 20.294], [9.959, 3.182, 18.682], [4.345, 8.764, 19.354], [6.632, 6.38, 15.434], [8.954, 10.106, 17.277], [4.189, 5.235, 18.257], [4.622, 1.15, 18.8], [7.805, 6.486, 16.707], [2.79, 1.681, 11.771], [3.426, 1.672, 16.384], [9.747, 8.426, 18.786], [3.382, 7.096, 18.051], [0.602, 6.928, 15.08], [4.836, 8.303, 17.511], [7.462, 2.773, 15.213], [2.218, 2.618, 18.614], [1.73, 8.007, 13.99], [1.5, 5.395, 14.51], [0.63, 2.286, 21.128], [10.63, 9.466, 17.504], [2.516, 7.863, 19.82], [0.293, 6.16, 16.715], [2.695, 4.914, 17.56], [5.893, 2.35, 20.673]]}, "run_times": ["melt and quench of 2 cells with the learned potential PET-MAD, 64 runs (173 atoms): 3,516 to 6,441 s each on 4 vCPUs (AMD EPYC).", "r²SCAN relaxation, 128 runs (173 atoms): 107 to 1,546 s each on 16 vCPUs (AMD EPYC, Intel Xeon).", "HSE06 single point, 4 runs (173 atoms): 647 to 3,188 s each on 16 vCPUs (AMD EPYC, Intel Xeon)."]}